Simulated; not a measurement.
{"formula": "Rb3Mg2Br7", "space_group": "Cmmm", "property": "spin–orbit splittings at the band edges", "method": {"name": "r²SCAN with spin–orbit coupling", "program": "dft", "known_error": "In our tests on 11 semiconductors with no atom heavier than tellurium, r²SCAN's split-off energies were typically 5% under the measured ones (in Carrier and Wei, arXiv:cond-mat/0403409), while its gaps are usually too narrow, and its spin splittings have had only one test against measurement (Sakano et al., arXiv:1205.3005)."}, "notes": ["The bands, and so the gap, were made self-consistent with spin–orbit coupling, with no atom moved.", "The crystal has an inversion, which with time reversal keeps every level twofold, so no band's spins are split.", "Coordinates of k are in the reciprocal axes of the conventional cell.", "The remaining notes are on the crystal's structure and ground state.", "The gap of a halide in r²SCAN+rVV10 is typically 25 to 35% too narrow, by our tests."], "caution": "The crystal's structure or ground state is in some doubt; see the notes after the results.", "values": {"r²SCAN_gap_without_the_coupling_eV": 4.1, "r²SCAN_gap_with_the_coupling_eV": 4.04, "valence_top_at": "near k = (0.43, 0.04, 0.49)", "conduction_bottom_at": "Γ", "valence_spin_splitting_meV": 0, "valence_spin_splitting_coefficient_α_eV_Å": 0, "conduction_spin_splitting_meV": 0, "conduction_spin_splitting_coefficient_α_eV_Å": 0}, "structure": {"cell": {"a": 5.362, "b": 26.689, "c": 5.197}, "sites": [["Rb", "2a", 0, 0, 0], ["Rb", "4i", 0, 0.186, 0], ["Mg", "4j", 0, 0.3983, 0.5], ["Br", "2c", 0.5, 0, 0.5], ["Br", "4i", 0, 0.4023, 0], ["Br", "4j", 0, 0.0968, 0.5], ["Br", "4j", 0, 0.3006, 0.5]], "relaxed_in": "r²SCAN+rVV10", "starting_structure": "a calculated one from the Alexandria database"}, "ground_state": {"method": "r²SCAN+rVV10", "program": "dft", "energy_above_hull_meV_per_atom": 28, "magnetic_order": "none"}, "notes_on_the_results": {"notes": ["Without the coupling, neither edge is a threefold level that lies clear of the other bands, so no split-off energy is given.", "The remaining notes are on the crystal's structure and ground state.", "The crystal's strongest bonds, judged by their lengths, formed layers before its relaxation, and now form a three-dimensional network."]}, "run_times": {"this_property": ["r²SCAN single point, 2 runs (12 atoms): 13 s (36 k-points) and 19 s (100 k-points) on 4 vCPUs (Intel Xeon).", "r²SCAN single point with band energies (12 atoms, 36 k-points, bands at 46 k-points): 7 s on 16 vCPUs (Intel Xeon).", "r²SCAN single point with band energies, 2 runs (12 atoms, 36 k-points): 21 s (bands at 33 k-points) and 22 s (bands at 45 k-points) on 4 vCPUs (Intel Xeon).", "r²SCAN+SOC single point with band energies (12 atoms, 36 k-points, with a search for the band edges over many further k-points): 14 s on 16 vCPUs (Intel Xeon).", "Together these used 11 vCPU-minutes."]}}